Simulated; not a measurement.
{"formula": "MnFeP4O12", "space_group": "C2/c", "property": "electronic permittivity and Born charges", "method": {"name": "HSE06 perturbation theory, with the ions held, on the structure from r²SCAN+U (U = 1.7 eV on Mn and 2.5 eV on Fe), in its magnetic order", "program": "dft", "known_error": "In our tests of HSE06 on 15 magnetic insulators, beside four in which it gave no value or didn't finish, the electronic permittivity was typically 6% from the measured one, and no crystal's mean error was much over 10%, except in two compounds of Eu, whose values were 20 and 51% too high."}, "notes": ["The indices and the reflectance, at normal incidence, hold well below the gap and above the vibrations, and the polarisability is by Clausius and Mossotti's relation. A single permittivity is a mean over directions, and the single index and the reflectance follow from the mean electronic permittivity. The principal indices are listed lowest first, and the birefringence is their spread.", "Tensors have x along a and y in the plane of a and b, and a Born tensor is that of the atom at its site's listed position, with a row for each direction of the field. An element's sites are numbered in the structure's order.", "The structure's stability wasn't tested in HSE06.", "The remaining notes are on the crystal's structure and ground state.", "In our tests on oxides, the gap in r²SCAN with a U missed measured ones by 0.5 eV on average, and was about as often too wide as too narrow.", "r²SCAN+U can choose the wrong magnetic order, or give one to a crystal that really has none."], "structure": {"cell": {"a": 12.066, "b": 8.459, "c": 10.008, "beta": 119.17}, "sites": [["Mn", "4e", 0, 0.5479, 0.25], ["Fe", "4c", 0.25, 0.25, 0], ["P", "8f", 0.0086, 0.232, 0.476], ["P", "8f", 0.194, 0.0043, 0.6977], ["O", "8f", 0.0393, 0.3722, 0.4135], ["O", "8f", 0.0471, 0.2538, 0.9193], ["O", "8f", 0.0826, 0.1183, 0.163], ["O", "8f", 0.1342, 0.1271, 0.5594], ["O", "8f", 0.2031, 0.4207, 0.8183], ["O", "8f", 0.2285, 0.0808, 0.8453]], "relaxed_in": "r²SCAN+U (U = 1.7 eV on Mn and 2.5 eV on Fe)", "starting_structure": "a guess, made by putting other elements into another crystal's structure, and relaxing or resizing it with learned potentials"}, "values": {"electronic_permittivity": 2.62, "refractive_index": 1.62, "principal_refractive_indices": [1.608, 1.616, 1.628], "birefringence": 0.02, "reflectance_below_the_gap": 0.056, "electronic_polarisability_Å3_per_formula_unit": 18.6, "electronic_permittivity_tensor": [[2.59, 0, 0], [0, 2.65, 0], [0, 0, 2.61]], "born_charges_e": [{"site": "Mn", "mean": 2.64, "tensor": [[2.58, 0, -0.14], [0, 2.71, 0], [0.09, 0, 2.63]]}, {"site": "Fe", "mean": 2.43, "tensor": [[2.28, -0.01, -0.24], [-0.14, 2.41, 0.18], [-0.34, 0.6, 2.6]]}, {"site": "P1", "mean": 3.63, "tensor": [[3.54, 0.2, 0.15], [-0.33, 3.9, 0.28], [0.16, -0.37, 3.45]]}, {"site": "P2", "mean": 3.69, "tensor": [[3.55, -0.64, 0.4], [-0.03, 3.79, 0.18], [0.29, 0.36, 3.74]]}, {"site": "O1", "mean": -1.51, "tensor": [[-1.21, -0.47, 0.3], [-0.39, -1.94, 0.52], [0.24, 0.59, -1.4]]}, {"site": "O2", "mean": -1.62, "tensor": [[-2.01, -0.1, 0.31], [-0.33, -1.32, 0.41], [0.34, 0.21, -1.52]]}, {"site": "O3", "mean": -1.74, "tensor": [[-1.59, 0.72, -0.54], [0.79, -2.03, 0.84], [-0.53, 0.77, -1.59]]}, {"site": "O4", "mean": -1.74, "tensor": [[-1.43, 0.71, -0.65], [0.59, -1.93, 0.9], [-0.57, 0.94, -1.85]]}, {"site": "O5", "mean": -1.66, "tensor": [[-2.2, -0.58, 0.05], [-0.44, -1.48, 0.35], [-0.09, 0.24, -1.3]]}, {"site": "O6", "mean": -1.59, "tensor": [[-1.08, 0.23, 0.15], [0.25, -1.55, -0.76], [0.3, -0.86, -2.15]]}]}, "ground_state": {"method": "r²SCAN+U", "program": "dft", "energy_above_hull_meV_per_atom": 0, "magnetic_order": "antiferromagnetic"}, "run_times": {"this_property": ["HSE06 single point (72 atoms, 4 k-points, spin-polarised): 27 min on 16 vCPUs (Intel Xeon).", "HSE06 DFPT permittivity and Born charges with their ground state (72 atoms, 4 k-points, spin-polarised): 80 min on 32 vCPUs (Intel Xeon).", "Together these used 50 vCPU-hours."]}}